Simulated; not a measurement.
{"formula": "AgPaS3", "space_group": "Pmc2_1", "property": "Bader charges", "method": {"name": "r²SCAN, with Bader's analysis of the density", "program": "our DFT code", "known_error": "In our tests on over 100 crystals, our DFT code's and VASP's mean charges of an element differed by 0.01 e in the median, and by about 0.3 e at most, in perchlorates, where our DFT code's match a calculation with all the electrons."}, "notes": ["Sites are numbered by element in the order of the structure's list, and are given only where an element's atoms differ by 0.05 e or more.", "A Bader charge is not an oxidation state: in a salt it's usually smaller, and in an alloy it also counts how the atoms share the space.", "Our own script averages the atoms' charges, and gives any maximum of the density on a bond between two like atoms of a non-metal or metalloid to those atoms.", "Electrons between the atoms, as in an electride, count as an atom's unless the density has a maximum there.", "The values leave out spin–orbit coupling.", "The remaining notes are on the crystal's structure and ground state.", "Few compounds of Pa have been made, so a missing competing phase is likelier than usual.", "r²SCAN puts Cu's and Ag's filled d levels too high, so such a compound's gap is typically 0.6 to 1.1 eV too narrow, and can close."], "structure": {"cell": {"a": 3.928, "b": 8.344, "c": 6.695}, "sites": [["Ag", "2a", 0, 0.1366, 0], ["Pa", "2b", 0.5, 0.3716, 0.4449], ["S", "2a", 0, 0.1514, 0.3865], ["S", "2a", 0, 0.4663, 0.1406], ["S", "2b", 0.5, 0.2691, 0.808]], "relaxed_in": "r²SCAN", "starting_structure": "a calculated one from the Alexandria database"}, "values": {"mean_charges_e": {"Ag": 0.5, "Pa": 2.28, "S": -0.93}, "charges_of_unlike_sites_e": {"S1": -0.91, "S2": -1.01, "S3": -0.85}, "mean_basin_volumes_Å3": {"Ag": 20.6, "Pa": 18.6, "S": 23.5}}, "ground_state": {"method": "r²SCAN", "program": "our DFT code", "energy_above_hull_meV_per_atom": 103, "magnetic_order": "none"}, "notes_on_the_results": {"notes": ["The remaining notes are on the crystal's structure and ground state.", "The crystal lies 103 meV per atom above another structure of this formula, one from our own calculations in space group Cmcm."]}, "run_times": {"this_property": ["Our DFT code, r²SCAN single point with Bader charges (10 atoms, 420 k-points): 45 s on 4 vCPUs (AMD EPYC)."]}}